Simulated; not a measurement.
{"formula": "Rh2O3", "space_group": "R-3c", "property": "relaxed structure and ground state", "method": {"name": "LAK", "program": "VASP 6.6.1", "in_general": "The crystal is relaxed with density functional theory in VASP, a plane-wave PAW code, using LAK, a meta-GGA functional, with spin. DFT starts from a learned potential's guess (PET-MAD or PET-OMat) where that lies near the starting structure, and from the starting structure too where the guess goes far. A few collinear magnetic orders are tried wherever a moment survives, and the relaxation keeps the starting symmetry unless such an order lowers it. All this is at 0 K, for perfectly ordered crystals, without zero-point energy, spin–orbit coupling, a Hubbard U or long-range dispersion forces. VASP gives the energies, forces and stresses, and our own optimiser moves the atoms and the cell, with the stress corrected for the finite cutoff."}, "values": {"volume_Å3_per_atom": 11.05, "density_g_per_cm3": 7.63, "formation_energy_eV_per_atom": -1.095, "band_gap_eV": 1.13, "least_direct_gap_eV": 1.36, "magnetic_order": "none"}, "structure": {"cell": {"a": 5.219, "c": 14.057}, "sites": [["Rh", "12c", 0, 0, 0.1511], ["O", "18e", 0.2994, 0, 0.25]], "relaxed_in": "LAK", "starting_structure": "a calculated one from the Materials Project", "before_relaxation": {"space_group": "R-3c", "cell": {"a": 5.143, "c": 13.887}, "sites": [["Rh", "12c", 0, 0, 0.1508], ["O", "18e", 0.2999, 0, 0.25]]}}, "notes_on_the_results": {"notes": ["Relaxed Rh₂O₃: space group R-3c, 10 atoms in the primitive cell, 11.05 Å³ per atom, 7.63 g/cm³", "Neighbours: Rh has 6 O (3 at 2.07 and 3 at 2.09 Å) [RhO₆ octahedron, angles 81 to 100°]. O has 4 Rh (2 at 2.07 and 2 at 2.09 Å). The shortest Rh–Rh distance is 2.78 Å.", "Formation energy: −1.095 eV per atom, from fcc Rh (space group Fm-3m) and O₂ molecules.", "Magnetism: no moments survive from a start with parallel spins.", "Band gap (LAK): 1.13 eV, indirect, from Γ to the zone-boundary point k = (0, 0.5, 1). The least direct gap is 1.36 eV, at a point near k = (0, 0.21, 0.3). Here k is in the reciprocal axes of the conventional cell."]}, "run_times": {"this_calculation": ["VASP, LAK single point, 2 runs (10 atoms): 2.4 min (4×4×4 k-mesh, spin-polarised, light settings) and 2.8 min (6×6×6 k-mesh) on 4 vCPUs (AMD EPYC).", "The learned potential PET-OMat, finite-difference Hessian to precondition DFT's relaxation (10 atoms): 8 s on 4 vCPUs (Intel Xeon).", "VASP, LAK relaxation (10 atoms, 4×4×4 k-mesh, 4 steps): 5.2 min on 4 vCPUs (AMD EPYC).", "VASP, LAK single point with band energies (10 atoms, 108 k-points, bands at 85 k-points): 8.1 min on 4 vCPUs (AMD EPYC).", "Together these used 74 vCPU-minutes."]}}